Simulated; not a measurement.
{"material": "amorphous SiO₂/largely crystalline HfO₂ with an oxide layer of 50% B and 50% Y", "family": "dipole layers between amorphous silica and largely crystalline hafnia", "design": {"dopant": "B", "codopant": "Y", "share": 50}, "added_cations_1e14_per_cm2": {"B": 3.63, "Y": 3.63}, "method": "Learned potentials made this structure. NEP89 quenched the two films, and PET-MAD relaxed them, and then, with every mass set to 25 u, melted the middle of the stack at 5000 K, held it at 3200 K for 4.5 ps, cooled it to 1400 K in 9 ps and then to 100 K, and relaxed it. r²SCAN at 500 eV (PAW, Γ point, dipole correction) then relaxed it for up to 12 steps, towards 0.12 eV/Å. Atoms tagged 0 stayed where the potentials put them, and those tagged 2 moved as one body. The undoped stacks' and crystalline oxides' values were calculated beforehand in the DFT code, with the same PAW files. A threshold shift is the vacuum step of a blank, which is the same stack with a layer of HfO₂, less this stack's.", "check_against_measurements": "This method missed its check: for six elements, differences between mean shifts were 0.32 V off, where 0.25 was allowed and predicting no change gives 0.44. That supports a large change's direction, and not its size. The other quantities are unchecked. No measured shift was compared for B. Measured with Y alone, in other stacks: −0.14 V for 0.1 nm of its oxide, and −0.22 V for 0.7 nm (Zheng et al., IEEE Transactions on Electron Devices, 2022).", "limits": "There is no silicon channel, gate metal or fixed charge, and the layer was put at the interface by hand. The potentials have no explicit long-range electrostatics. PET-MAD's energies favour large dipoles more than r²SCAN's do, so it probably exaggerates differences between layers. The slab's free faces can set its gap. The melt's height is fixed by an assumed volume for each oxide, which the added thickness mostly repeats.", "note": "This is one small glass. Its step scatters from glass to glass by 0.6 to 1.2 V, depending on the layer, so only the mean of many is a prediction. A state's shares are as the DFT code divides it among the atoms, and another division would give other shares.", "zero_of_the_shifts": "The blank only adds HfO₂ to HfO₂, which should shift nothing, yet its vacuum step lies 0.26 ± 0.05 V from that of the stack with no layer, for an unknown cause. So the zero of these shifts is unsure by about that much, and those from the blank were mostly more negative than the measured ones. This layer's mean shift is negative from the blank and positive from the stack with no layer, so the calculation doesn't show which way it moves a threshold.", "threshold_shift_of_all_cells_V": {"mean": -0.194, "standard_error": 0.08, "cells": 128, "mean_from_the_stack_with_no_layer": 0.071}, "r2SCAN": {"vacuum_step_hafnia_less_silica_eV": -2.493, "slab_gap_eV": 3.769, "highest_filled_state_shares": {"O": 0.96, "Si": 0.04, "Hf": 0.0, "B": 0.0, "Y": 0.0}, "lowest_empty_state_shares": {"O": 0.39, "Si": 0.0, "Hf": 0.61, "B": 0.0, "Y": 0.0}, "threshold_shift_V": 1.745, "largest_force_left_eV_per_angstrom": 0.108, "dopants": {"B": {"effective_coordination_number": 2.97, "oxygen_bond_angstrom": 1.37, "share_of_its_oxygens_on_Si": 0.25, "share_of_its_oxygens_on_Hf": 0.67}, "Y": {"effective_coordination_number": 4.82, "oxygen_bond_angstrom": 2.243, "share_of_its_oxygens_on_Si": 0.43, "share_of_its_oxygens_on_Hf": 0.43}}, "Si_O_Si_bridges": 43, "oxygens_on_one_Si": 11, "O_O_bonds": 0}, "structure_from_the_learned_potentials": {"cell_angstrom": [10.5, 10.5, 29.0], "elements": "O Si Si O Si Si O O O O O O O O Si Si O Si O O Si O Si O O O O O O O O O Si Si Si Si O Si O O O O O O O O O Si Si Si O O Si O Si Si Si O O Si O Si O O O O O O O O Si O O O O Hf O Hf Hf O O Hf O O Hf O O O O O O O O O Hf O O O O Hf Hf O Hf Hf Hf O O Hf O Hf O O Hf Hf Hf O Hf O Hf Hf O Hf O O O O O O O O O O O O Hf O O Hf O O Hf Hf O O B Y O O O O B Y O O B O Y O O O Y O B O", "tags": "00111101010010011110101010000111100000111001111110000100010111100000100121211221211121122222111212121221122221222221121211111112212111122221121211111111111111111111", "positions_angstrom": [[3.792, 8.636, 7.736], [7.759, 6.128, 6.003], [10.216, 1.239, 9.561], [5.03, 9.737, 12.301], [0.092, 8.69, 9.056], [1.272, 7.032, 11.306], [2.529, 9.743, 5.807], [4.13, 5.149, 9.961], [0.84, 8.974, 7.61], [9.58, 7.398, 9.029], [9.82, 1.981, 8.138], [0.315, 0.647, 6.118], [1.226, 1.284, 10.172], [5.934, 2.507, 5.712], [5.158, 8.145, 8.477], [6.437, 1.504, 15.267], [6.682, 4.617, 14.163], [2.845, 1.398, 9.336], [0.94, 2.561, 13.616], [5.305, 6.587, 8.095], [10.205, 2.388, 14.688], [7.894, 6.068, 7.614], [2.825, 4.353, 10.566], [7.062, 10.428, 5.667], [6.723, 2.981, 9.778], [6.581, 5.103, 5.555], [7.075, 1.338, 7.865], [5.059, 8.904, 5.429], [7.426, 7.683, 5.594], [5.075, 8.602, 10.012], [2.337, 7.672, 12.409], [6.244, 0.512, 10.291], [8.161, 3.399, 10.418], [0.003, 4.905, 6.142], [1.467, 10.311, 6.892], [2.9, 5.617, 5.936], [6.392, 8.9, 7.734], [5.436, 4.038, 6.02], [2.879, 3.755, 12.094], [1.714, 5.564, 10.672], [9.19, 2.123, 10.509], [0.161, 3.307, 5.988], [8.515, 2.015, 5.816], [7.892, 3.806, 11.98], [9.111, 3.586, 14.276], [3.274, 3.392, 14.61], [2.842, 3.048, 9.592], [7.626, 3.473, 13.52], [6.079, 1.626, 9.08], [7.073, 1.446, 6.246], [10.377, 5.223, 7.741], [4.625, 1.343, 8.444], [3.629, 8.592, 6.1], [8.755, 4.78, 9.746], [6.535, 8.962, 6.096], [9.963, 1.967, 6.518], [4.356, 5.309, 8.36], [0.267, 2.506, 16.209], [9.2, 5.596, 5.421], [2.074, 3.725, 13.515], [3.523, 0.322, 10.556], [5.025, 10.074, 10.723], [9.86, 10.109, 9.458], [1.372, 5.433, 5.468], [4.016, 4.548, 5.349], [2.956, 5.472, 7.561], [5.168, 4.098, 7.635], [2.117, 0.875, 7.965], [1.446, 5.166, 13.883], [3.246, 7.139, 5.528], [9.157, 5.873, 8.594], [6.843, 2.082, 13.782], [4.24, 7.486, 23.651], [9.152, 4.352, 17.747], [0.742, 10.301, 23.606], [5.774, 10.4, 19.618], [9.211, 1.79, 18.747], [0.742, 3.681, 22.116], [4.242, 8.932, 22.129], [9.614, 6.8, 17.845], [5.994, 5.096, 21.635], [1.264, 7.427, 17.777], [7.87, 9.462, 19.806], [9.551, 0.915, 14.545], [4.241, 3.68, 22.118], [0.777, 3.779, 20.018], [5.005, 2.276, 15.789], [5.994, 10.346, 21.645], [0.741, 5.046, 23.591], [7.739, 10.3, 23.606], [7.744, 5.047, 23.591], [2.492, 5.094, 21.635], [7.539, 3.83, 19.957], [9.499, 9.536, 17.625], [2.595, 10.33, 19.366], [7.739, 2.242, 23.647], [0.781, 5.207, 17.928], [7.739, 7.487, 23.65], [7.037, 6.751, 19.112], [5.99, 6.342, 23.221], [3.181, 9.86, 16.006], [4.239, 2.24, 23.649], [0.742, 8.934, 22.132], [0.473, 2.878, 18.181], [7.67, 2.898, 18.035], [2.492, 2.566, 21.834], [9.492, 7.82, 21.84], [7.741, 8.933, 22.13], [9.49, 10.346, 21.65], [6.129, 5.101, 19.572], [5.99, 7.819, 21.838], [2.491, 10.347, 21.647], [9.49, 6.341, 23.221], [9.49, 1.099, 23.23], [2.491, 6.342, 23.221], [0.781, 9.15, 19.941], [7.915, 8.124, 18.063], [0.741, 2.242, 23.646], [9.773, 10.468, 19.491], [5.991, 1.095, 23.228], [7.57, 2.08, 16.25], [10.153, 9.865, 15.604], [10.354, 6.865, 12.048], [4.109, 1.253, 19.828], [2.691, 6.673, 18.887], [1.037, 1.116, 19.077], [9.43, 8.312, 14.84], [9.49, 2.567, 21.836], [4.245, 10.298, 23.603], [1.927, 9.327, 17.594], [4.242, 5.046, 23.592], [4.205, 9.166, 19.976], [1.615, 7.158, 15.93], [5.88, 4.008, 17.88], [2.406, 4.844, 19.513], [9.492, 5.094, 21.634], [5.989, 2.567, 21.835], [7.74, 3.682, 22.117], [2.492, 7.82, 21.839], [4.274, 4.081, 19.914], [4.404, 2.455, 18.204], [2.491, 1.097, 23.229], [6.296, 1.516, 18.594], [0.741, 7.487, 23.65], [5.663, 8.438, 16.962], [6.049, 8.641, 14.014], [4.379, 8.296, 16.665], [2.57, 3.324, 18.069], [3.803, 8.825, 14.318], [5.214, 6.488, 14.015], [3.879, 2.206, 14.93], [9.72, 6.386, 13.912], [7.496, 6.783, 13.578], [6.129, 9.256, 17.981], [9.928, 5.446, 17.873], [6.225, 10.428, 15.218], [2.798, 9.938, 12.78], [3.467, 0.983, 14.524], [1.203, 8.225, 10.172], [3.613, 0.676, 17.498], [3.042, 6.725, 14.337], [6.748, 7.803, 16.369], [6.464, 5.944, 13.894], [1.466, 9.885, 14.878]]}, "structure_after_r2SCAN": {"cell_angstrom": [10.5, 10.5, 29.0], "elements": "O Si Si O Si Si O O O O O O O O Si Si O Si O O Si O Si O O O O O O O O O Si Si Si Si O Si O O O O O O O O O Si Si Si O O Si O Si Si Si O O Si O Si O O O O O O O O Si O O O O Hf O Hf Hf O O Hf O O Hf O O O O O O O O O Hf O O O O Hf Hf O Hf Hf Hf O O Hf O Hf O O Hf Hf Hf O Hf O Hf Hf O Hf O O O O O O O O O O O O Hf O O Hf O O Hf Hf O O B Y O O O O B Y O O B O Y O O O Y O B O", "tags": "00111101010010011110101010000111100000111001111110000100010111100000100121211221211121122222111212121221122221222221121211111112212111122221121211111111111111111111", "positions_angstrom": [[3.792, 8.636, 7.736], [7.759, 6.128, 6.003], [10.216, 1.251, 9.564], [4.962, 9.725, 12.249], [0.072, 8.712, 9.037], [1.203, 6.976, 11.172], [2.529, 9.743, 5.807], [4.116, 5.139, 9.958], [0.84, 8.974, 7.61], [9.588, 7.401, 9.022], [9.82, 1.981, 8.138], [0.315, 0.647, 6.118], [1.225, 1.274, 10.178], [5.934, 2.507, 5.712], [5.158, 8.145, 8.477], [6.31, 1.388, 15.061], [6.673, 4.526, 14.172], [2.855, 1.394, 9.313], [0.84, 2.45, 13.4], [5.305, 6.587, 8.095], [10.138, 2.197, 14.49], [7.894, 6.068, 7.614], [2.771, 4.357, 10.475], [7.062, 10.428, 5.667], [6.713, 2.985, 9.766], [6.581, 5.103, 5.555], [7.075, 1.338, 7.865], [5.059, 8.904, 5.429], [7.426, 7.683, 5.594], [5.08, 8.592, 10.01], [2.255, 7.519, 12.315], [6.24, 0.519, 10.284], [8.152, 3.406, 10.392], [0.003, 4.905, 6.142], [1.467, 10.311, 6.892], [2.9, 5.617, 5.936], [6.392, 8.9, 7.734], [5.436, 4.038, 6.02], [2.778, 3.822, 12.022], [1.641, 5.548, 10.471], [9.189, 2.142, 10.512], [0.161, 3.307, 5.988], [8.515, 2.015, 5.816], [7.854, 3.847, 11.945], [9.027, 3.388, 14.185], [3.116, 3.314, 14.493], [2.82, 3.041, 9.535], [7.545, 3.375, 13.44], [6.077, 1.629, 9.07], [7.073, 1.446, 6.246], [10.377, 5.223, 7.741], [4.625, 1.343, 8.444], [3.629, 8.592, 6.1], [8.75, 4.784, 9.741], [6.535, 8.962, 6.096], [9.963, 1.967, 6.518], [4.356, 5.309, 8.36], [0.245, 2.291, 15.995], [9.2, 5.596, 5.421], [1.924, 3.659, 13.396], [3.509, 0.305, 10.508], [5.015, 10.078, 10.684], [9.843, 10.123, 9.457], [1.372, 5.433, 5.468], [4.016, 4.548, 5.349], [2.956, 5.472, 7.561], [5.168, 4.098, 7.635], [2.117, 0.875, 7.965], [1.239, 5.063, 13.817], [3.246, 7.139, 5.528], [9.157, 5.873, 8.594], [6.722, 1.99, 13.588], [4.262, 7.425, 23.387], [9.196, 4.257, 17.455], [0.764, 10.239, 23.342], [5.787, 10.352, 19.359], [9.218, 1.705, 18.496], [0.764, 3.619, 21.852], [4.264, 8.871, 21.865], [9.603, 6.697, 17.667], [6.016, 5.034, 21.371], [1.218, 7.44, 17.684], [7.899, 9.375, 19.575], [9.492, 0.723, 14.32], [4.263, 3.618, 21.855], [0.795, 3.716, 19.762], [4.918, 2.227, 15.587], [6.016, 10.284, 21.381], [0.763, 4.984, 23.328], [7.762, 10.238, 23.342], [7.766, 4.985, 23.328], [2.514, 5.033, 21.372], [7.573, 3.782, 19.689], [9.562, 9.415, 17.398], [2.631, 10.289, 19.123], [7.761, 2.181, 23.383], [0.813, 5.144, 17.69], [7.761, 7.425, 23.386], [7.005, 6.703, 18.878], [6.013, 6.28, 22.958], [3.194, 9.769, 15.79], [4.262, 2.179, 23.386], [0.764, 8.872, 21.868], [0.497, 2.789, 17.936], [7.692, 2.827, 17.767], [2.514, 2.504, 21.57], [9.514, 7.758, 21.576], [7.764, 8.872, 21.866], [9.512, 10.284, 21.386], [6.144, 5.026, 19.307], [6.013, 7.758, 21.575], [2.513, 10.285, 21.383], [9.513, 6.279, 22.958], [9.512, 1.037, 22.967], [2.513, 6.28, 22.958], [0.797, 9.048, 19.675], [7.939, 8.041, 17.847], [0.764, 2.181, 23.382], [9.791, 10.402, 19.24], [6.013, 1.033, 22.964], [7.471, 1.906, 16.044], [10.16, 9.684, 15.362], [10.256, 6.779, 11.836], [4.12, 1.208, 19.606], [2.632, 6.662, 18.775], [1.045, 1.049, 18.872], [9.459, 8.106, 14.637], [9.513, 2.506, 21.572], [4.268, 10.237, 23.339], [1.942, 9.309, 17.38], [4.265, 4.984, 23.328], [4.232, 9.105, 19.718], [1.668, 7.17, 15.865], [5.914, 3.95, 17.614], [2.413, 4.783, 19.25], [9.514, 5.033, 21.37], [6.012, 2.505, 21.571], [7.762, 3.62, 21.853], [2.514, 7.759, 21.575], [4.292, 4.021, 19.651], [4.426, 2.401, 17.962], [2.513, 1.035, 22.965], [6.315, 1.51, 18.437], [0.764, 7.425, 23.386], [5.716, 8.417, 16.739], [5.921, 8.497, 13.837], [4.432, 8.257, 16.469], [2.581, 3.246, 17.819], [3.712, 8.676, 14.132], [5.103, 6.324, 13.943], [3.765, 2.138, 14.758], [9.546, 6.194, 13.629], [7.344, 6.681, 13.386], [6.208, 9.26, 17.721], [9.961, 5.359, 17.63], [6.018, 10.324, 15.034], [2.689, 9.802, 12.589], [3.382, 0.916, 14.336], [1.194, 8.277, 10.162], [3.685, 0.583, 17.3], [2.934, 6.584, 14.22], [6.786, 7.741, 16.157], [6.365, 5.822, 13.811], [1.453, 9.793, 14.638]]}, "run_times": ["melt and quench of 2 cells with the learned potential PET-MAD, 64 runs (164 atoms): 2,114 to 5,485 s each on 4 vCPUs (AMD EPYC, Intel Xeon).", "r²SCAN relaxation, 128 runs (164 atoms): 118 to 1,173 s each on 16 vCPUs (AMD EPYC, Intel Xeon).", "HSE06 single point, 4 runs (164 atoms): 602 to 1,145 s each on 16 vCPUs (Intel Xeon)."]}